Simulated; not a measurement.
{"formula": "La2AgAl3", "space_group": "Fmmm", "property": "orbital make-up of the electronic states", "method": {"name": "r²SCAN, with Löwdin's projections of the states", "program": "our DFT code", "known_error": "In our tests on 61 crystals, our DFT code and VASP agreed within 0.05 eV on a centre and 1 point on a share nine times in ten, but another choice of orbitals often changes a share by 10 to 60% of itself, and typically moves a centre by 0.1 eV, or by 0.3 for an early metal's d and 0.7 for a metal's p."}, "notes": ["Our DFT code projects the states on free atoms' orbitals, made orthogonal by Löwdin's method, and our own script averages over energy, so counts and shares are approximate.", "A shell's centre is the mean energy of the middle 80% of its filled states, over all its element's atoms, and its marks are the means around their 10% and 90% points. Its count includes its share of the bonds, so a formally empty shell has one too.", "Energies are from the Fermi level, and states are counted down to −12 eV, or −17 for La 5d and Al 3p. A shell may have gaps between its marks, so its centre is a mean and needn't be a level. Weight in a distant band can pull a mark far out, and the centre too.", "Densities of states are of both spins, and are converged to about 5%, except beside narrow peaks and in dips. Those at the Fermi level are averaged over about 0.1 eV, so beside a steep edge they take in its tail.", "The rest of the states lies in shells that aren't named, such as most elements' outer s, or in no orbital, as between the atoms. Most metals' empty p shells aren't projected on, so their neighbours' counts and shares take in part of that weight.", "The d shell of La is wide enough to take in part of the neighbours' states, so its weight in the filled states and at the Fermi level can be too high.", "The f shell of La is empty in the free atom, so its count is mixed in from other states, and its weight in the filled states and at the Fermi level depends much on the projection."], "caution": "The crystal's structure or ground state is in some doubt; see the notes after the results.", "values": {"filled_shells": {"La 5d": {"electrons_per_atom": 2.2, "centre_eV": -1.8, "lower_mark_eV": -5.4, "upper_mark_eV": -0.2}, "La 4f": {"electrons_per_atom": 0.1, "centre_eV": -1.35, "lower_mark_eV": -4.5, "upper_mark_eV": -0.2}, "Ag 4d": {"electrons_per_atom": 9.7, "centre_eV": -5.11, "lower_mark_eV": -5.6, "upper_mark_eV": -4.5}, "Al 3p": {"electrons_per_atom": 2.3, "centre_eV": -1.87, "lower_mark_eV": -5.2, "upper_mark_eV": -0.4}}, "states_at_the_fermi_level_per_eV_per_atom": 0.76, "mean_states_per_eV_per_atom_in_ranges_from_the_fermi_level": {"−1.5 to 0 eV": 0.74, "−0.3 to 0 eV": 0.66, "0 to 0.3 eV": 0.62, "0 to 1.5 eV": 0.52}, "shares_at_the_fermi_level_percent": {"La 5d": 56, "Al 3p": 33, "La 4f": 3, "Ag 4d": 2, "the rest": 6}, "states_at_the_fermi_level_per_eV_per_atom_of_its_element": {"La 5d": 1.27, "La 4f": 0.077, "Ag 4d": 0.089, "Al 3p": 0.5}}, "structure": {"cell": {"a": 8.094, "b": 9.276, "c": 16.066}, "sites": [["La", "8f", 0.25, 0.25, 0.25], ["La", "8g", 0.2403, 0, 0], ["Ag", "8i", 0, 0, 0.1682], ["Al", "8i", 0, 0, 0.336], ["Al", "16m", 0, 0.2449, 0.417]], "relaxed_in": "r²SCAN", "starting_structure": "a calculated one from the Alexandria database"}, "ground_state": {"method": "r²SCAN", "program": "our DFT code", "energy_above_hull_meV_per_atom": 42, "magnetic_order": "none"}, "notes_on_the_results": {"notes": ["Within 1.5 eV of the Fermi level the density of states, per eV and atom and averaged over about 0.1 eV, is highest (1.09) at −0.55 eV. It stays above half of that from −1.53 to +0.58 eV, which reaches beyond those 1.5 eV. Within 1.5 eV of the Fermi level it is lowest (0.39) at +1.10 eV.", "The remaining notes are on the crystal's structure and ground state.", "Another structure of this formula, one built by analogy with a form of Sr₂AgAl₃, in space group Cm, lies 29 meV per atom below the crystal."]}, "run_times": {"this_property": ["Our DFT code, r²SCAN single point with density of states (12 atoms, 6×6×6 k-mesh, 12×12×12 k-mesh for the density of states): 76 s on 16 vCPUs (Intel Xeon)."]}}